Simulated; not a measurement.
{"formula": "MoSi2", "space_group": "P6_222", "property": "point defect", "of": {"defect": "Si vacancy"}, "method": {"name": "r²SCAN supercell at one k-point, searched from several starting structures in PBEsol, corrected for its size, and set against HSE06's band edges, with the energies of the states that are stable or nearly so from a larger supercell of 162 atoms", "program": "VASP 6.6.1, with our DFT code for the band edges and the permittivity, and pydefect 0.10.1 for the correction", "known_error": "This sort of defect wasn't checked systematically, but donors' levels deeper than 0.1 eV were 0.4 eV from measured ones on average, and anion vacancies' 0.6 eV; formation energies were 0.5 eV off for Schottky and Frenkel pairs, nearly all in halides, and a like calculation of neutral oxygen vacancies was 0.8 eV off; those tests had no larger supercell."}, "notes": ["Charges from +2 to −4 were calculated, in a supercell of 72 atoms whose images lie 10.3 Å apart. There, at one mean-value k-point, away from Γ, VASP relaxed ten defect structures with PBEsol, and then, with r²SCAN, the best at each charge that the defect held. A relaxation stops, often at its first step in the second functional, once it is predicted to gain under 4 meV more in the first or 8 meV in the second, and that gain is counted. One that runs out of steps may have up to 50 meV left. The size correction (after Kumagai and Oba) uses a static permittivity of 47 to 55 by axis.", "The remaining notes are on the crystal's structure and ground state.", "A real form can lie above another if it is made at high pressure or temperature. DFT can also misrank two forms, as r²SCAN puts rutile above anatase, and hcp Co above bcc.", "In an intermetallic compound, boride, carbide or silicide of a transition metal, the gap in r²SCAN can be too wide as well as too narrow."], "caution": "Some of these results are doubtful; see the notes after them.", "values": {"host_band_gap_eV": 0.54, "stable_charges": [-3, -4], "further_charges_may_be_stable": true, "transition_levels": [{"charges": "-3/-4", "above_valence_band_eV": null, "below_conduction_band_eV": null}], "formation_energy_with_fermi_level_at_valence_band_top_eV": {"-3": null, "-4": 0.62}, "formation_energy_with_fermi_level_in_mid_gap_eV": -0.45, "growth_for_these_energies": {"favours_the_defect": "most", "chemical_potentials_from_elements_at_0_K_eV": {"Si": -0.49}, "in_equilibrium_with": ["solid Mo₅Si₃ from the Materials Project"]}, "opposite_growth": {"chemical_potentials_from_elements_at_0_K_eV": {"Si": 0.0}, "in_equilibrium_with": ["elemental Si"], "adds_to_formation_energy_eV": 0.49}}, "structure": {"cell": {"a": 4.584, "c": 6.576}, "sites": [["Mo", "3c", 0.5, 0, 0], ["Si", "6i", 0.1639, 0.3278, 0]], "relaxed_in": "r²SCAN", "starting_structure": "a calculated one from the Materials Project"}, "ground_state": {"method": "r²SCAN", "program": "our DFT code", "energy_above_hull_meV_per_atom": 30, "magnetic_order": "none"}, "notes_on_the_results": {"notes": ["Aligned by the mean electrostatic potential, HSE06's valence-band top lies 0.21 eV below r²SCAN's, and its conduction-band bottom 0.17 eV above r²SCAN's, whose gap is 0.16 eV with the supercell's settings. Unless it is said below, a deep level stays put while those edges move, so its depth changes by that edge's shift.", "With r²SCAN, VASP also relaxed the states that are stable or nearly so in a larger supercell, of 162 atoms whose images lie 13.2 Å apart, and corrected them likewise. That changed their energies by +0.05 eV at −4. The results include those changes, while the structures and any other state's energy are the first cell's. Counting from the valence-band top, the first cell alone gave (0/−1) not settled; (−1/−2) not settled; (−2/−3) not settled; (−3/−4) not settled.", "The level (−3/−4) isn't settled: at a charge of −3, its hole might trap itself in so polar a crystal, and no distortion that would trap it was calculated. It isn't known whether the defect can turn positive.", "At a charge of −4, its 5 nearest Si (at first 2.55 to 2.67 Å away) move about 0.2 Å inwards, and its 5 nearest Mo (at first 2.57 to 2.67 Å away) move about 0.05 Å outwards.", "These further numbers aren't settled. With a calculated band mass of 0.49 free-electron masses, a hydrogen-like model would bind the hole at a charge of −3 by roughly 0.039 eV.", "Whether a charge more positive than −3 is stable isn't known, since that turns on an energy that this method can't give.", "These numbers aren't settled, and are only for information. With the Fermi level at the valence-band top, the formation energy came out at 0.55 eV or less at a charge of 0, 0.55 eV or less at −1, 0.56 eV or less at −2 and 0.58 eV or less at −3. A bound isn't a run's energy, but that of the next charge with a weakly bound carrier added.", "With the Fermi level less than 0.38 eV below the conduction-band bottom its energy is below zero, so it would form until it had pushed the Fermi level back.", "The remaining notes are on the crystal's structure and ground state.", "The crystal lies 30 meV per atom above another structure of this formula, a measured one (COD 1010282) in space group I4/mmm."]}, "run_times": {"this_property": ["Our DFT code, r²SCAN single point (9 atoms, 100 k-points): 3 s on 4 vCPUs (Intel Xeon 6975P-C).", "Our DFT code, HSE06 single point with band energies (9 atoms, 144 k-points, bands at 1 k-point): 24 s on 16 vCPUs (AMD EPYC).", "Our DFT code, r²SCAN single point with band energies (9 atoms, 245 k-points, bands at 4 k-points): 6 s on 4 vCPUs (AMD EPYC).", "Our DFT code, r²SCAN DFPT Γ-point phonons, permittivity and Born charges with their ground state (9 atoms, 384 k-points, 1,152-point k-mesh for the density and further k-points of its own for the field's response): 2.8 min on 4 vCPUs (Intel Xeon Platinum 8488C).", "pydefect, finite-size charge corrections, 10 runs: 2 to 3 s each on 4 vCPUs (AMD EPYC), summing to 22 s.", "Its runs, timed or not, include those on the perfect crystal, and any on an element, but not those behind its hull of competing phases."]}}